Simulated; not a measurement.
{"formula": "MgCoIrSn", "space_group": "F-43m", "property": "Mössbauer parameters", "of": {"nucleus": "119Sn"}, "method": {"name": "r²SCAN", "program": "dft", "known_error": "In our tests its isomer shifts missed 27 measured ones by 0.12 mm/s on average, and its splittings were typically a quarter off, and too large for tin(II)."}, "notes": ["The parameters are for atoms at rest. Velocities are for the γ ray of 23.87 keV. The splitting has the sign of eQVzz, for the excited level's tabulated quadrupole moment Q of −132 mb (Stone, IAEA, INDC(NDS)-0833, 2021).", "The hyperfine field rests on the calculated magnetic order, leaves out its orbital and dipolar parts, and isn't given as a value. At Sb in Pd₂MnSb it was 15% too large (Phys. Rev. C 13, OSTI 7362589).", "The isomer shift is against CaSnO₃ or SnO₂, from the density at the nucleus by a straight line that is fitted to the measured shifts of 27 sites. How well it ranks similar crystals hasn't been tested.", "Spin–orbit coupling is left out, which can move the gradients at and beside Ir and Sn. In our tests it moved some heavy elements' by next to nothing, and Bi's in Bi₂Se₃ by over half.", "The gradients are those of the magnetic state, whose order, uneven filling of the orbitals or slight distortion can give a site a gradient or an asymmetry that the structure's symmetry forbids.", "Where the asymmetry is near 1, the signs and Vzz's axis say little.", "The remaining notes are on the crystal's structure and ground state.", "r²SCAN puts the magnetic metals Cr, Fe and Co too low in energy beside many of their compounds, so one that has been made can seem unstable, most of all where that element is among its competing phases.", "r²SCAN can give a metal moments that are too large, or that the real one lacks, and can choose the wrong order."], "caution": "The crystal's structure or ground state is in some doubt; see the notes after the results.", "structure": {"cell": {"a": 6.252}, "sites": [["Mg", "4a", 0, 0, 0], ["Co", "4c", 0.25, 0.25, 0.25], ["Ir", "4d", 0.75, 0.75, 0.75], ["Sn", "4b", 0.5, 0.5, 0.5]], "relaxed_in": "r²SCAN", "starting_structure": "a calculated one from the Open Quantum Materials Database"}, "values": {"sites": {"Sn": {"isomer_shift_mm_per_s": 1.12, "quadrupole_splitting_mm_per_s": 0.06, "Vzz_1e21_V_per_m2": 0.59, "asymmetry": 0.99, "contact_hyperfine_field_T": null}}}, "ground_state": {"method": "r²SCAN", "program": "dft", "energy_above_hull_meV_per_atom": 82, "magnetic_order": "antiferromagnetic"}, "notes_on_the_results": {"notes": ["At Sn, a coarser mesh of k-points changes the quadrupole splitting by 0.01 mm/s.", "At Sn the asymmetry is so near 1 that the quadrupole splitting and Vzz have no sign.", "At Sn the calculation gives a contact hyperfine field of zero.", "By Löwdin's projections, Sn's valence shell holds 1.41 s and 3.30 p electrons, of which the p orbital along the axis of Vzz holds 1.11 electrons, and the two across it 1.10 each on average. These counts move charge from anions to cations, so they compare only between sites with like neighbours, and to about 0.03 electron. In our tests an imbalance of under 0.2 electron followed the gradient poorly. In a few test crystals an s electron was worth about +3.6 mm/s of shift, and a p electron −0.4.", "The structure's symmetry would allow no gradient at Sn, but the magnetic order, or a distortion too slight to be shown, breaks that symmetry.", "The remaining notes are on the crystal's structure and ground state.", "In its magnetic order, a distortion strains the crystal by up to 1.8%, which is averaged out in the structure that is given."]}, "run_times": {"this_property": ["r²SCAN single point with electric field gradients, 2 runs (16 atoms, spin-polarised): 49 s (392 k-points) and 73 s (800 k-points) on 16 vCPUs (AMD EPYC).", "r²SCAN single point (16 atoms, 392 k-points, spin-polarised): 45 s on 16 vCPUs (AMD EPYC).", "Together these used 45 vCPU-minutes."]}}